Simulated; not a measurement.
{"formula": "Na3ScU2Te6", "space_group": "C2/m", "property": "refractive index and optical absorption", "method": {"name": "r²SCAN+rVV10 by independent particles, moved to HSE06's gap, without excitons, local fields, phonons or spin–orbit coupling", "program": "dft", "known_error": "In our test on PbTe, whose gap spin–orbit coupling nearly closes, this method falsely made it a solar cell of 28% efficiency."}, "notes": ["Spin–orbit coupling, which is left out, splits a partly filled f shell, and may change the gap and this spectrum markedly.", "The onsets share the error of HSE06's gap. We have no test on such magnets, and in our tests on four magnetic dioxides of actinides HSE06 missed the measured gap by 0.3 eV on average.", "The remaining notes are on the crystal's structure and ground state.", "A partly filled 5f shell has several states in r²SCAN, and a calculation can end in one that is up to 0.1 eV per atom above the lowest, with another gap and another ranking of the magnetic orders.", "The ground state's moments on uranium are the spins alone, without the orbital moments that spin–orbit coupling brings. The real moments on uranium, and their order, may be quite different, or they may vanish.", "The ground state's band edges weren't searched for again with spin–orbit coupling, so its gap with that may be too wide. The ground state's two gaps alone don't show whether spin–orbit coupling has inverted the bands.", "With spin–orbit coupling a gap in r²SCAN+rVV10 is usually too narrow, unless the bands are inverted, so it needn't be nearer the real one than the gap without.", "r²SCAN+rVV10 can choose the wrong magnetic order, or give one to a crystal that really has none."], "caution": "Some of these results are doubtful; see the notes after them.", "values": {"refractive_index_at_long_wavelengths": 2.89, "electronic_permittivity": 8.34, "refractive_index_at_589_nm": 2.24, "refractive_index_at_589_nm_by_polarisation": {"at 31° from b": 1.83, "at 31° from a": 2.2, "nearly perpendicular to the ab plane": 2.64}, "birefringence_at_long_wavelengths": 0.597, "birefringence_at_589_nm": 0.808, "abbe_number": null, "onset_of_direct_absorption_at_1_per_μm_eV": 1.17, "onset_above_band_gap_eV": 0.04, "onset_of_direct_absorption_at_10_per_μm_eV": 1.34, "direct_absorption_at_589_nm_per_μm": 5.8, "efficiency_of_an_ideal_solar_cell_0.5_μm_thick_by_direct_absorption_percent": 32.0}, "structure": {"cell": {"a": 7.662, "b": 13.274, "c": 7.852, "beta": 109.05}, "sites": [["Na", "2a", 0, 0, 0], ["Na", "4g", 0, 0.3282, 0], ["Sc", "2d", 0, 0.5, 0.5], ["U", "4h", 0, 0.1663, 0.5], ["Te", "4i", 0.2639, 0, 0.736], ["Te", "8j", 0.2367, 0.3422, 0.7365]], "relaxed_in": "r²SCAN+rVV10", "starting_structure": "a calculated one from the Alexandria database"}, "ground_state": {"method": "r²SCAN+rVV10", "program": "dft", "energy_above_hull_meV_per_atom": 10, "magnetic_order": "antiferromagnetic"}, "notes_on_the_results": {"notes": ["Spin–orbit coupling takes much of r²SCAN+rVV10's gap, so this spectrum, which lacks it, may be far from the real one.", "Every transition is moved up by 0.77 eV, which makes the least direct gap 1.16 eV, as in HSE06. The band gap in HSE06 is 1.14 eV, and without phonons nothing is absorbed between the two.", "The transition across r²SCAN+rVV10's least direct gap is weak: its Kane energy 2|p|²/m is 0.21 eV, as a mean over polarisations. Several states lie at each end, and the Kane energy is summed over those at one end. The first transition at that point whose mean Kane energy is 1 eV or more lies 2.01 eV higher.", "Some polarisation reaches 1 per μm at 1.16 eV, and at 1.28 eV all of them do, a spread of 0.12 eV. The first polarisation lies at 43° from a and the last nearly perpendicular to the ab plane, 87° apart.", "Up to 8 eV, the mean ε₂, smoothed by 0.1 eV, has peaks of 6.3 at 1.5 eV, 10 at 3.4 eV and 8.7 at 6.3 eV.", "Light of 589 nm lies above the direct gap, so the index there is the real part of a complex one, which we haven't tested and which can change fast with the wavelength. The mean index doesn't rise from 656 nm to 486, where it is 2.67 and 2.66, so it has no Abbe number.", "Sunlight (AM1.5G) offers 43.0 mA/cm² above the band gap of 1.14 eV, of which a film 500 nm thick on a mirror, with no reflection at its front, absorbs 41.1. With only the radiative loss of a perfect absorber with that gap, a film's efficiency would be 32.0%. That is as uncertain as the absorption near the edge.", "The shift exceeds the gap that it corrects, so the strength of the absorption near the edge is uncertain. Where that absorption is strong, the index is uncertain too, even at long wavelengths. In a magnet one shift for all transitions is crude, and those within an ion's own shell, which colour many such crystals, are missing. With uranium, spin–orbit coupling could lower the edge by anything from almost nothing to about 1.2 eV, and no value from this spectrum is corrected for that. If p, d or f levels of uranium and Te form a band edge, spin–orbit coupling mixes them, which can brighten a weak or forbidden transition, though not one that parity forbids, and can shrink the spread between polarisations. r²SCAN+rVV10 misplaces the f levels of uranium, so the transitions from or to them are unreliable.", "The remaining notes are on the crystal's structure and ground state.", "In r²SCAN+rVV10, a gap as narrow as this crystal's is often half the real one, or less."]}, "run_times": {"this_property": ["HSE06 single point with band energies, with its SCF unconverged, 2 runs (24 atoms, 12 k-points, bands at 6 k-points, spin-polarised): 5.8 to 8.3 min each on 32 vCPUs (Intel Xeon).", "PBEsol+U single point, 2 runs (24 atoms, 4 k-points, spin-polarised): 40 s to 12 min each on 4 vCPUs (Intel Xeon).", "PBEsol+U search for the lowest filling of the orbitals (24 atoms, 4 k-points, spin-polarised, light settings): 9.5 min on 4 vCPUs (Intel Xeon).", "HSE06 single point with band energies (24 atoms, 12 k-points, bands at 6 k-points, spin-polarised): 31 min on 32 vCPUs (Intel Xeon).", "r²SCAN+rVV10 single point with independent-particle optics, with its SCF unconverged, 2 runs (24 atoms, 64 k-points, spin-polarised): 16 min (1 k-point for the optics, 90 empty bands) and 19 min (189 empty bands) on 16 vCPUs (Intel Xeon).", "r²SCAN+rVV10 single point with independent-particle optics, 2 runs (24 atoms, 64 k-points, spin-polarised): 15 min (1 k-point for the optics, 90 empty bands) and 1.9 h (189 empty bands, k·p interpolation between the k-points) on 32 vCPUs (Intel Xeon).", "Together these used 104 vCPU-hours."]}}